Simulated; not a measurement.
{"formula": "Cs3LiFeO4", "space_group": "Cc", "property": "magnetic ground state among collinear orders", "method": {"name": "r²SCAN+U (U = 2.5 eV on Fe)", "program": "dft", "known_error": "On oxides and halides with a U in our tests, it told rightly whether a magnet has a net moment or is an antiferromagnet in 158 of 184, missed measured ordered moments by 0.3 μB on average, and gave an order to 10 of 11 that really have none. Its competing phases and elements may have used any of our builds. Put on one zero, their energies agreed within 0.13 meV per atom in nine of ten, but about one magnetic run in fifty ended in another state."}, "notes": ["The moments are spins alone, and a site's is that within a sphere whose radius is about 0.4 of its atom's shortest bond.", "A label such as O1 counts that element's sites, in the structure's order.", "In our tests on oxides, the gap in r²SCAN with a U missed measured ones by 0.5 eV on average, and was about as often too wide as too narrow."], "caution": "Some of these results are doubtful; see the notes after them.", "values": {"magnetic_order": "antiferromagnetic", "kind_of_order_is_decided_in_this_method": true, "net_moment_μB_per_formula_unit": 0.0, "site_moments_μB": {"Fe": [3.06, -3.06], "O1": [0.1, -0.1], "O2": [0.09, -0.09], "O3": [0.11, -0.11], "O4": [0.11, -0.11]}, "list_of_orders": [{"order": "the ground state's order (spins opposed in all of the Fe–Fe pairs at 5.44 Å and all at 6.20 Å)", "energy_meV_per_magnetic_atom": -3.6}, {"order": "spins opposed in all of the Fe–Fe pairs at 5.44 Å and none at 6.20 Å", "energy_meV_per_magnetic_atom": -3.3}, {"order": "spins opposed in all of the Fe–Fe pairs at 5.44 Å and half at 6.20 Å", "energy_meV_per_magnetic_atom": -3.2}, {"order": "spins opposed in half of the Fe–Fe pairs at 5.44 Å and none at 6.20 Å", "energy_meV_per_magnetic_atom": -1.6}, {"order": "parallel spins", "energy_meV_per_magnetic_atom": 0}]}, "structure": {"cell": {"a": 10.673, "b": 10.674, "c": 6.787, "beta": 106.77}, "sites": [["Cs", "4a", 0, 0.0879, 0], ["Cs", "4a", 0.1426, 0.3811, 0.3361], ["Cs", "4a", 0.3383, 0.0706, 0.4234], ["Li", "4a", 0.4769, 0.2589, 0.0805], ["Fe", "4a", 0.2302, 0.2571, 0.8334], ["O", "4a", 0.0904, 0.3591, 0.784], ["O", "4a", 0.1425, 0.1318, 0.6704], ["O", "4a", 0.2995, 0.2631, 0.109], ["O", "4a", 0.3841, 0.2599, 0.7723]], "relaxed_in": "r²SCAN+U (U = 2.5 eV on Fe)", "starting_structure": "a guess, made by putting other elements into another crystal's structure, and relaxing or resizing it with learned potentials"}, "ground_state": {"method": "r²SCAN+U", "program": "dft", "energy_above_hull_meV_per_atom": 10}, "notes_on_the_results": {"notes": ["By their coarse meshes of k-points, the list's energies can be several meV off.", "The crystal's relaxation moved far from the starting structure.", "Spins are opposed in all of the Fe–Fe pairs at 5.44 Å and in all at 6.20 Å. The spins form alternating (110) layers, 3.6 to 3.8 Å apart.", "This is the lowest state found from ten collinear starts. The list's distances and energies, per Fe, are from rougher runs with fewer k-points, on the structure relaxed from parallel spins. With the full k-points, and relaxed only where that promised a gain, this state lies 3.6 meV per Fe below parallel spins. Relaxing this order promised next to no gain, so its structure is the one to which the parallel start relaxed. The list leaves out further states, from −1.5 up.", "The electrons with a U may settle in several states, and this is the lowest that a search found in this cell."]}}